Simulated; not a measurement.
{"formula": "Mg", "space_group": "P6_3/mmc", "property": "surface energy and work function", "of": {"face": "(0 0 0 1)", "termination": "Mg, with Mg at 2.58 Å beneath it as cut"}, "method": {"name": "r²SCAN on a slab", "program": "dft", "known_error": "In our r²SCAN tests, work functions were 0.2 eV too low on average and up to 0.7 (37 faces of 16 crystals), and five elements' mean surface energies within 21% of measurement; compounds' are untested."}, "notes": ["The surface stress is rough: in our test on one face of a metal, it went from 0.8 to 1.9 N/m with the mesh and the thickness.", "The cut breaks 34.3 Mg–Mg (3.16 Å) bonds per nm², for the two new faces together.", "The slab is bare and stoichiometric. A learned potential (PET-OMat) chose its cut and starting positions, from which r²SCAN relaxed it. A reconstruction may have been missed, and no other thickness was tried."], "structure": {"cell": {"a": 3.18, "c": 5.155}, "sites": [["Mg", "2c", "1/3", "2/3", 0.25]], "relaxed_in": "r²SCAN", "starting_structure": "a measured one from the Crystallography Open Database", "slab": {"atoms": 6, "thickness_A": 15.5, "surface_cell": {"a": 3.18, "b": 3.18, "gamma": 120.0}}}, "values": {"surface_energy_J_per_m2": 0.61, "work_function_eV": 3.81, "tensile_surface_stress_averaged_over_directions_N_per_m": 0.8, "outer_atoms_move_out_from_slab_middle_A": {"Mg": 0.01}}, "measured": ["The measured work function is 3.66 eV (quoted by Dubecký and Dubecký, arXiv:1408.6636, 2014).", "The measured work function is 3.84 eV, on the (0001) face (quoted by Schröder et al., arXiv:cond-mat/0307038, 2003).", "A measured value depends on the face, and on how clean and flat the surface was.", "Measured on Mg (P63/mmc): mean surface energy 0.79 J/m².", "Measured: work function 3.84 eV (hcp, (0001) face)."], "ground_state": {"method": "r²SCAN", "program": "dft", "energy_above_hull_meV_per_atom": 0, "magnetic_order": "none"}, "run_times": {"this_property": ["The learned potential PET-OMat, first guess at the structure, which DFT may not use (2 atoms): 7 s on 4 vCPUs (Intel Xeon).", "The learned potential PET-OMat, screening and relaxations of candidate slabs, 3 runs (at most 112 atoms): from 15 s (1 face) to 49 s (12 faces) on 16 vCPUs, summing to 80 s.", "r²SCAN relaxation in a fixed cell (6 atoms, 144 k-points, cell with vacuum, 4 steps): 6 s on 4 vCPUs (AMD EPYC).", "r²SCAN relaxation in a fixed cell, 2 runs (12 atoms, cell with vacuum, 4 steps): 7 s (84 k-points) and 14 s (72 k-points) on 16 vCPUs (AMD EPYC).", "r²SCAN single point, 4 runs: from 6 s (2 atoms, 3,757 k-points) to 23 s (2 atoms, 4,131 k-points) on 4 vCPUs (AMD EPYC), summing to 48 s.", "r²SCAN single point, 2 runs (12 atoms, cell with vacuum): 11 s (187 k-points) and 17 s (153 k-points) on 16 vCPUs (AMD EPYC).", "Together these used 38 vCPU-minutes.", "These runs were for 3 cuts of its faces together."]}}